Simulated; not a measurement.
{"formula": "SrCa4P8", "space_group": "C2/m", "property": "effective masses", "method": {"name": "r²SCAN without spin–orbit coupling or phonons, as the bare bands' conductivity masses, averaged over each edge's carriers at 300 K", "program": "The DFT code and BoltzTraP2 26.3.1", "known_error": "In our tests against HSE06 with spin–orbit coupling, r²SCAN's mean masses were 8% off for the electrons of 12 semiconductors and 13% off for the holes of nine, which were mostly too light."}, "notes": ["A carrier's mass is the harmonic mean over directions.", "The distance to the next band is the least at one k-point, among the states within 0.1 eV of the edge.", "Coordinates of k are in the reciprocal axes of the conventional cell.", "The remaining notes are on the crystal's structure and ground state.", "The gap in r²SCAN is typically 20 to 30% too narrow, by our tests."], "structure": {"cell": {"a": 6.993, "b": 11.929, "c": 7.545, "beta": 107.18}, "sites": [["Sr", "2a", 0, 0, 0], ["Ca", "4g", 0, 0.3262, 0], ["Ca", "4h", 0, 0.1645, 0.5], ["P", "4i", 0.2805, 0, 0.7425], ["P", "4i", 0.4486, 0, 0.3386], ["P", "8j", 0.2221, 0.3453, 0.7332]], "relaxed_in": "r²SCAN", "starting_structure": "a calculated one, made by putting other elements into a structure from the Materials Project or the Crystallography Open Database and relaxing it with the learned potential PET-OMat"}, "values": {"electron_mass_mₑ": 0.62, "electron_masses_by_direction_mₑ": {"at 8° from the normal to the bc plane": 0.43, "along b": 0.45, "at 8° from c": 3.7}, "electron_density_of_states_mass_mₑ": 1.6, "effective_density_of_conduction_states_at_300_K_per_cm3": 5e+19, "conduction_bottom_at": "near k = (0.66, 0, −0.36)", "distance_to_the_next_conduction_band_eV": 0.3, "hole_mass_mₑ": 0.77, "hole_masses_by_direction_mₑ": {"at 3° from a": 0.53, "along b": 0.62, "at 3° from the normal to the ab plane": 2.6}, "hole_density_of_states_mass_mₑ": 1.4, "effective_density_of_valence_states_at_300_K_per_cm3": 4.2e+19, "valence_top_at": "near k = (0.66, 0, −0.36)", "distance_to_the_next_valence_band_eV": 0.23}, "ground_state": {"method": "r²SCAN", "program": "dft", "energy_above_hull_meV_per_atom": 7, "magnetic_order": "none"}, "run_times": {"this_property": ["r²SCAN single point with band energies, 6 runs (13 atoms, 32 k-points): from 9 s (bands at 55 k-points) to 15 s (bands at 259 k-points) on 16 vCPUs (AMD EPYC), summing to 70 s.", "r²SCAN single point with band energies (13 atoms, 32 k-points, bands at 2 k-points): 9 s on 4 vCPUs (AMD EPYC).", "BoltzTraP2, band interpolation and Boltzmann transport (13 atoms, 5 bands, 726 irreducible k-points): 28 s on 4 vCPUs (AMD EPYC).", "Together these used 21 vCPU-minutes."]}}